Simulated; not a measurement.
{"formula": "MgTa2O6", "space_group": "P4_2/mnm", "property": "point defect", "of": {"defect": "Ti on Ta's site"}, "method": {"name": "HSE06 supercell at one k-point, with the atoms held where r²SCAN left them after a search in PBEsol, and corrected for its size", "program": "VASP 6.6.1, with our DFT code for the band gap and the permittivities, and pydefect 0.10.1 for the correction", "known_error": "Only two deep acceptors' levels were checked, which were 0.06 and 0.13 eV deeper than measured; it binds localised holes less deeply than our study in r²SCAN, by up to 2 eV in the widest gaps."}, "notes": ["Charges from +1 to −2 were calculated, in a supercell of 90 atoms whose images lie 10.3 Å apart. There, at one mean-value k-point, away from Γ, VASP relaxed nine defect structures with PBEsol, and then, with r²SCAN, the best at each charge that the defect held. A relaxation stops, often at its first step in the second functional, once it is predicted to gain under 4 meV more in the first or 8 meV in the second, and that gain is counted. One that runs out of steps may have up to 50 meV left. The size correction (after Kumagai and Oba) uses a static permittivity of 31 to 32 by axis.", "VASP then ran HSE06 on three of the defect's structures and on the perfect cell, with the atoms held. Those are the states that were stable in r²SCAN or might become so, and the hybrid hasn't tested any other charge. The valence-band top is the perfect cell's highest level, moved by r²SCAN's step from its k-point to the true top, and the gap of 4.4 eV is HSE06's by our DFT code. These values leave out spin–orbit coupling, which hardly changes the ground state's gap.", "Where Ti has a partly filled d or f shell, its levels are less sure, since its structures and spins are r²SCAN's, and a hybrid too can misplace such a shell.", "Only the nearest neighbours are listed, so longer bonds may be left out.", "The remaining notes are on the crystal's structure and ground state.", "A real form can lie above another if it is made at high pressure or temperature. DFT can also misrank two forms, as r²SCAN puts rutile above anatase, and hcp Co above bcc.", "In a wide-gap oxide of Ti, V, Nb, Ta, Mo or W, the gap in r²SCAN is typically 0 to 15% below the measured edge of absorption, by our tests."], "caution": "Some of these results are doubtful; see the notes after them.", "structure": {"cell": {"a": 4.724, "c": 9.191}, "sites": [["Mg", "2a", 0, 0, 0], ["Ta", "4e", 0, 0, 0.3322], ["O", "4f", 0.3106, 0.3106, 0], ["O", "8j", 0.2977, 0.2977, 0.3244]], "relaxed_in": "r²SCAN", "starting_structure": "a measured one from the Crystallography Open Database"}, "values": {"host_band_gap_eV": 4.4, "stable_charges": [0, -1, -2], "further_charges_may_be_stable": true, "transition_levels": [{"charges": "0/-1", "above_valence_band_eV": 0.53, "below_conduction_band_eV": 3.88}, {"charges": "-1/-2", "above_valence_band_eV": 3.85, "below_conduction_band_eV": 0.55}]}, "ground_state": {"method": "r²SCAN", "program": "our DFT code", "energy_above_hull_meV_per_atom": 6, "magnetic_order": "none"}, "notes_on_the_results": {"notes": ["As the Fermi level rises through the gap, the defect's charge goes from 0 to −1, then −2. (0/−1) lies 0.53 eV above the valence-band top and 3.88 eV below the conduction-band bottom. (−1/−2) lies 3.85 eV above the valence-band top and 0.55 eV below the conduction-band bottom. No positive state was found to be stable in the gap (but no starting structure put a second hole into the first one's distortion).", "Counting from the valence-band top, the study from r²SCAN's energies, in the same gap, has (0/−1) at 0.61 eV; (−1/−2) at 3.98 eV. That study's energy at a charge of 0 isn't plain r²SCAN's, whose self-interaction tends to spread a carrier. The trapped hole's energy is taken from its orbital, as calculated in the same structure without that carrier.", "At a charge of −1, it has 6 O at 1.97 Å, where Ta had 6 O at 1.99 Å. At a charge of −2, with one unpaired electron and 78% of the atoms' spin on one Ti, it has 6 O at 1.99 to 2.02 Å, where Ta had 6 O at 1.99 Å. At a charge of 0, with one unpaired electron and 73% of the atoms' spin on one O, it has 6 O at 1.87 to 2.14 Å, where Ta had 6 O at 1.99 Å.", "At a charge of −2, HSE06 leaves a force of 1.0 eV/Å, net of any in the perfect cell, on an atom, so that state might gain up to some tenths of an eV by relaxing. With self-interaction taken out, the study in r²SCAN traps a hole 0.61 eV from the valence-band top, at a charge of 0. Methods can differ by half an eV or more on such a carrier, even on one structure.", "In the study in r²SCAN, the last electron at a charge of −2 is bound hardly more deeply, if at all, than one that traps itself in the perfect crystal, which gains 0.30 eV with its self-interaction avoided. So it may belong or pass to the host, and that charge may not be stable. In such a compound of Ta, HSE06's gap may be too wide as well as too narrow, and the levels' depths err with it.", "The remaining notes are on the crystal's structure and ground state.", "The crystal lies 6 meV per atom above another structure of this formula, one built by analogy with a form of CdTa₂O₆, in space group Pbcn."]}, "run_times": {"this_property": ["Our DFT code, r²SCAN single point (18 atoms, 75 k-points): 5 s on 4 vCPUs (Intel Xeon 6975P-C).", "Our DFT code, HSE06 single point with band energies (18 atoms, 32 k-points, bands at 1 k-point): 23 s on 16 vCPUs (AMD EPYC).", "Our DFT code, r²SCAN single point with band energies (18 atoms, 108 k-points, bands at 4 k-points): 11 s on 4 vCPUs (AMD EPYC).", "Our DFT code, r²SCAN DFPT Γ-point phonons, permittivity and Born charges with their ground state (18 atoms, 75 k-points, further k-points of its own for the field's response): 22 s on 16 vCPUs (AMD EPYC).", "pydefect, finite-size charge corrections, 15 runs: 2 to 3 s each on 4 vCPUs, summing to 32 s.", "Its runs, timed or not, include those on the perfect crystal, and the semilocal search for the defect's structures."]}}